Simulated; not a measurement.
{"formula": "Y2Ir2Al3", "space_group": "C2/m", "property": "optical response and colour of a metal", "method": {"name": "r²SCAN", "program": "dft", "known_error": "In our tests on 21 metals, its reflectance near 633 nm missed the measured one by 4 percentage points in the median, but by 19 to 28 in copper, TiN and AuAl₂, and in an earlier test by 38 in VN."}, "notes": ["The spectrum is that of independent particles, without local fields or spin–orbit coupling. The free electrons' damping isn't calculated, but taken as 0.1 eV. The transitions between bands are smeared by 0.1 eV, and their lifetimes, which would smooth peaks and dips, are left out.", "A reflectance is a flat surface's at normal incidence, and the colour is that of its mirror reflection in daylight. They and ε are means over polarisations. The film is free-standing and has that mean ε, and the sunlight is AM1.5G. The sphere is far smaller than the wavelength, and a value for a range is a mean over photon energy.", "The lowest plasmon is taken as the first energy at which ε₁ rises through zero with an ε₂ under 2, or under 5 if that zero is sharp. The strongest peak of energy loss can lie far higher. Over 8 eV ε₁ often grazes zero, so the plasmon can be many eV wide, and another zero could have counted. Its energy hasn't been tested against measurement."], "values": {"unscreened_plasma_energy_of_free_electrons_eV": 3.91, "least_unscreened_plasma_energy_over_polarisations_eV": 3.2, "polarisation_of_plasmon_and_onset": "in the direction in which the crystal conducts best", "lowest_plasmon_eV": 16.23, "interband_onset_eV": null, "reflectance_percent": {"450 nm": 43, "550 nm": 47, "633 nm": 52, "650 nm": 53}, "permittivity_at_633_nm": {"ε1": -1.4, "ε2": 13}, "interband_ε2": {"0.5 eV": 40, "0.75 eV": 41, "1 eV": 32, "1.25 eV": 23, "1.5 eV": 19, "2 eV": 13, "3 eV": 12, "5 eV": 7.5}, "plasmonic_quality_−ε1/ε2_at_633_nm": 0.1, "colour_CIELAB": {"L*": 74, "a*": 3, "b*": 5, "C*": 6}, "sunlight_absorbed_by_an_opaque_piece_percent": 46, "daylight_through_a_10_nm_film_percent": 35, "width_of_hyperbolic_range_eV": 0.0, "absorption_of_a_small_sphere_in_water_um2_per_um3": {"400 to 700 nm": 18, "700 to 1350 nm": 6.1}, "mean_interband_ε2_from_800_to_2500_nm": 31}, "structure": {"cell": {"a": 10.269, "b": 4.105, "c": 7.029, "beta": 115.38}, "sites": [["Y", "4i", 0.3556, 0, 0.2273], ["Ir", "4i", 0.365, 0, 0.7969], ["Al", "2a", 0, 0, 0], ["Al", "4i", 0.1447, 0, 0.4393]], "relaxed_in": "r²SCAN", "starting_structure": "a calculated one from the Alexandria database"}, "ground_state": {"method": "r²SCAN", "program": "dft", "energy_above_hull_meV_per_atom": 34, "magnetic_order": "none"}, "notes_on_the_results": {"notes": ["The free electrons' plasma energy is 3.91 eV (4.7 along b, 3.6 at 18° from c and 3.2 at 43° from a). The plasmon is given for light polarised in the direction in which the crystal conducts best. That polarisation's ε₁ first rises through zero at 2.92 eV, but with an ε₂ of 7.8 that is too damped to count as a plasmon. The lowest zero that is sharp, or has little loss, is the plasmon at 16.23 eV.", "For light polarised in the direction in which the crystal conducts best, the ε₂ of the transitions between bands is already over 1 at 0.3 eV, the lowest energy that is looked at, so no onset is given. A clear window, in which it stays under 1 just above the plasmon, is looked for only where the plasmon lies under 5 eV.", "At 633 nm, by axis, ε is −8.6 + 14i along b, −2.7 + 12i at 26° from a and 7.1 + 14i at 51° from c. Depending on the polarisation, the reflectance runs from 42 to 63%, a contrast of 21 points.", "The absorption of a small sphere of it in water has no strong, clear peak between 0.5 and 5 eV, but rises to 58 μm² per μm³ by 5 eV. The sphere's plasmon needs ε₁ near −3.5 and a small ε₂.", "From 0.58 eV to 4.75 eV, ε₁ is negative for one polarisation and positive for another, and that is the widest of several such stretches. But to count as hyperbolic it has to be larger in size than ε₂ in both, and no such range is 0.05 eV wide. Within that stretch it comes nearest at 2.08 eV, where ε is −7.0 + 12i along b and 8.4 + 15i at 54° from c."]}, "run_times": {"this_property": ["r²SCAN single point with independent-particle optics (7 atoms, 450 k-points, 94 bands, k·p interpolation between the k-points): 84 s on 4 vCPUs (AMD EPYC)."]}}